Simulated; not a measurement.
{"series": "Ions by the loss of X from CH2X, in the gas", "what_changes": "the ligand X", "about": "These values are gathered from the members' own records, and the series may have further members that aren't given here. A pair of members is compared in the methods that have both. The methods disagree on it if two put it in opposite orders, each by more than any stated margin, and it's otherwise too close to tell if one is within that margin. Signs are counted likewise. A percentage is null where the mean size is within the margin. Agreement between methods doesn't show that they're right.", "quantities": [{"quantity": "the threshold at 0 K of dissociative attachment, with the electron on what is lost, in eV", "methods_and_checks": ["A threshold is the least energy that an electron has to bring for the parts at rest, with no barrier or resonance calculated, and a negative one means that the step gives out energy. Single points in PySCF, in a triple-zeta basis with diffuse functions (quadruple zeta for CCSD(T)), on ωB97X-D3(BJ) structures, with a shared spin–orbit shift and, unless the value is vertical, zero-point energy. A member may never have been made. Each ion has the lowest form that any start reached. Other isomers weren't searched for, and may lie lower. Thresholds of attachment aren't checked against measurements."], "members": [{"member": "e⁻ + CH3 → CH2 + H⁻ (X = H)", "ωB97M-V": 3.95, "PBE0-D3(BJ)": 4.04, "r²SCAN-D4": 3.94, "B2GP-PLYP-D3(BJ)": 4.16, "CCSD(T)": 3.98}, {"member": "e⁻ + CH2F → CH2 + F⁻ (X = F)", "ωB97M-V": 1.83, "PBE0-D3(BJ)": 1.9, "r²SCAN-D4": 1.8, "B2GP-PLYP-D3(BJ)": 1.73, "CCSD(T)": 1.74}, {"member": "e⁻ + CH2Cl → CH2 + Cl⁻ (X = Cl)", "ωB97M-V": 0.52, "PBE0-D3(BJ)": 0.6, "r²SCAN-D4": 0.47, "B2GP-PLYP-D3(BJ)": 0.47, "CCSD(T)": 0.47}, {"member": "e⁻ + CH2Br → CH2 + Br⁻ (X = Br)", "ωB97M-V": 0.12, "PBE0-D3(BJ)": 0.2, "r²SCAN-D4": 0.07, "B2GP-PLYP-D3(BJ)": 0.09, "CCSD(T)": 0.08}, {"member": "e⁻ + CH2I → CH2 + I⁻ (X = I)", "ωB97M-V": -0.19, "PBE0-D3(BJ)": -0.11, "r²SCAN-D4": -0.23, "B2GP-PLYP-D3(BJ)": -0.18, "CCSD(T)": -0.2}], "agreement": {"margin": 0.05, "all methods": {"on_each_member's_sign": {"agree": 5, "disagree": 0}, "on_each_pair's_order": {"agree": 10, "disagree": 0}}, "PBE0-D3(BJ) against ωB97M-V": {"on_each_member's_sign": {"agree": 5, "disagree": 0}, "on_each_pair's_order": {"agree": 10, "disagree": 0}, "mean_difference": 0.08, "mean_absolute_difference_as_percent_of_the_mean_size": 6.1, "mean_absolute_difference_in_changes_between_members_as_percent_of_their_mean_size": 0.4}, "r²SCAN-D4 against ωB97M-V": {"on_each_member's_sign": {"agree": 5, "disagree": 0}, "on_each_pair's_order": {"agree": 10, "disagree": 0}, "mean_difference": -0.036, "mean_absolute_difference_as_percent_of_the_mean_size": 2.7, "mean_absolute_difference_in_changes_between_members_as_percent_of_their_mean_size": 1.0}, "B2GP-PLYP-D3(BJ) against ωB97M-V": {"on_each_member's_sign": {"agree": 5, "disagree": 0}, "on_each_pair's_order": {"agree": 10, "disagree": 0}, "mean_difference": 0.008, "mean_absolute_difference_as_percent_of_the_mean_size": 6.1, "mean_absolute_difference_in_changes_between_members_as_percent_of_their_mean_size": 6.8}, "CCSD(T) against ωB97M-V": {"on_each_member's_sign": {"agree": 5, "disagree": 0}, "on_each_pair's_order": {"agree": 10, "disagree": 0}, "mean_difference": -0.032, "mean_absolute_difference_as_percent_of_the_mean_size": 3.3, "mean_absolute_difference_in_changes_between_members_as_percent_of_their_mean_size": 2.8}}}, {"quantity": "the threshold at 0 K of dissociative ionisation, in eV", "methods_and_checks": ["A threshold is the least energy that an electron has to bring for the parts at rest, with no barrier or resonance calculated, and a negative one means that the step gives out energy. Single points in PySCF, in a triple-zeta basis with diffuse functions (quadruple zeta for CCSD(T)), on ωB97X-D3(BJ) structures, with a shared spin–orbit shift and, unless the value is vertical, zero-point energy. A member may never have been made. Each ion has the lowest form that any start reached. Other isomers weren't searched for, and may lie lower. The check that follows covers only the members that are marked as within it. On 16 measured thresholds of dissociative ionisation (of halomethanes, three hydrides and three carbonyls), ωB97M-V is off by a mean of 0.25 eV (2.1%), which passes the limit of 3% that was set beforehand, as do its trends."], "members": [{"member": "e⁻ + CH3 → CH2⁺ + H + 2 e⁻ (X = H)", "ωB97M-V": 14.99, "PBE0-D3(BJ)": 15.1, "r²SCAN-D4": 15.22, "B2GP-PLYP-D3(BJ)": 14.92, "CCSD(T)": 15.04}, {"member": "e⁻ + CH2F → CH2⁺ + F + 2 e⁻ (X = F)", "ωB97M-V": 15.44, "PBE0-D3(BJ)": 15.6, "r²SCAN-D4": 15.69, "B2GP-PLYP-D3(BJ)": 15.34, "CCSD(T)": 15.42}, {"member": "e⁻ + CH2Cl → CH2⁺ + Cl + 2 e⁻ (X = Cl)", "ωB97M-V": 14.38, "PBE0-D3(BJ)": 14.6, "r²SCAN-D4": 14.64, "B2GP-PLYP-D3(BJ)": 14.23, "CCSD(T)": 14.33}, {"member": "e⁻ + CH2Br → CH2⁺ + Br + 2 e⁻ (X = Br)", "ωB97M-V": 13.63, "PBE0-D3(BJ)": 13.94, "r²SCAN-D4": 14.0, "B2GP-PLYP-D3(BJ)": 13.58, "CCSD(T)": 13.68}, {"member": "e⁻ + CH2I → CH2⁺ + I + 2 e⁻ (X = I)", "ωB97M-V": 13.01, "PBE0-D3(BJ)": 13.34, "r²SCAN-D4": 13.37, "B2GP-PLYP-D3(BJ)": 12.99, "CCSD(T)": 13.08}], "agreement": {"margin": 0.05, "all methods": {"on_each_member's_sign": {"agree": 5, "disagree": 0}, "on_each_pair's_order": {"agree": 10, "disagree": 0}}, "PBE0-D3(BJ) against ωB97M-V": {"on_each_member's_sign": {"agree": 5, "disagree": 0}, "on_each_pair's_order": {"agree": 10, "disagree": 0}, "mean_difference": 0.226, "mean_absolute_difference_as_percent_of_the_mean_size": 1.6, "mean_absolute_difference_in_changes_between_members_as_percent_of_their_mean_size": 9.5}, "r²SCAN-D4 against ωB97M-V": {"on_each_member's_sign": {"agree": 5, "disagree": 0}, "on_each_pair's_order": {"agree": 10, "disagree": 0}, "mean_difference": 0.294, "mean_absolute_difference_as_percent_of_the_mean_size": 2.1, "mean_absolute_difference_in_changes_between_members_as_percent_of_their_mean_size": 6.3}, "B2GP-PLYP-D3(BJ) against ωB97M-V": {"on_each_member's_sign": {"agree": 5, "disagree": 0}, "on_each_pair's_order": {"agree": 10, "disagree": 0}, "mean_difference": -0.078, "mean_absolute_difference_as_percent_of_the_mean_size": 0.5, "mean_absolute_difference_in_changes_between_members_as_percent_of_their_mean_size": 5.0}, "CCSD(T) against ωB97M-V": {"on_each_member's_sign": {"agree": 5, "disagree": 0}, "on_each_pair's_order": {"agree": 10, "disagree": 0}, "mean_difference": 0.02, "mean_absolute_difference_as_percent_of_the_mean_size": 0.3, "mean_absolute_difference_in_changes_between_members_as_percent_of_their_mean_size": 5.0}}}, {"quantity": "the threshold at 0 K of dissociative attachment, with the electron on what remains, in eV", "methods_and_checks": ["A threshold is the least energy that an electron has to bring for the parts at rest, with no barrier or resonance calculated, and a negative one means that the step gives out energy. Single points in PySCF, in a triple-zeta basis with diffuse functions (quadruple zeta for CCSD(T)), on ωB97X-D3(BJ) structures, with a shared spin–orbit shift and, unless the value is vertical, zero-point energy. A member may never have been made. Each ion has the lowest form that any start reached. Other isomers weren't searched for, and may lie lower. Thresholds of attachment aren't checked against measurements."], "members": [{"member": "e⁻ + CH3 → CH2⁻ + H (X = H)", "ωB97M-V": 4.06, "PBE0-D3(BJ)": 4.08, "r²SCAN-D4": 4.09, "B2GP-PLYP-D3(BJ)": 4.11, "CCSD(T)": 4.07}, {"member": "e⁻ + CH2F → CH2⁻ + F (X = F)", "ωB97M-V": 4.51, "PBE0-D3(BJ)": 4.57, "r²SCAN-D4": 4.55, "B2GP-PLYP-D3(BJ)": 4.53, "CCSD(T)": 4.45}, {"member": "e⁻ + CH2Cl → CH2⁻ + Cl (X = Cl)", "ωB97M-V": 3.45, "PBE0-D3(BJ)": 3.58, "r²SCAN-D4": 3.51, "B2GP-PLYP-D3(BJ)": 3.43, "CCSD(T)": 3.35}, {"member": "e⁻ + CH2Br → CH2⁻ + Br (X = Br)", "ωB97M-V": 2.7, "PBE0-D3(BJ)": 2.91, "r²SCAN-D4": 2.87, "B2GP-PLYP-D3(BJ)": 2.77, "CCSD(T)": 2.7}, {"member": "e⁻ + CH2I → CH2⁻ + I (X = I)", "ωB97M-V": 2.08, "PBE0-D3(BJ)": 2.31, "r²SCAN-D4": 2.24, "B2GP-PLYP-D3(BJ)": 2.18, "CCSD(T)": 2.11}], "agreement": {"margin": 0.05, "all methods": {"on_each_member's_sign": {"agree": 5, "disagree": 0}, "on_each_pair's_order": {"agree": 10, "disagree": 0}}, "PBE0-D3(BJ) against ωB97M-V": {"on_each_member's_sign": {"agree": 5, "disagree": 0}, "on_each_pair's_order": {"agree": 10, "disagree": 0}, "mean_difference": 0.13, "mean_absolute_difference_as_percent_of_the_mean_size": 3.9, "mean_absolute_difference_in_changes_between_members_as_percent_of_their_mean_size": 9.2}, "r²SCAN-D4 against ωB97M-V": {"on_each_member's_sign": {"agree": 5, "disagree": 0}, "on_each_pair's_order": {"agree": 10, "disagree": 0}, "mean_difference": 0.092, "mean_absolute_difference_as_percent_of_the_mean_size": 2.7, "mean_absolute_difference_in_changes_between_members_as_percent_of_their_mean_size": 6.4}, "B2GP-PLYP-D3(BJ) against ωB97M-V": {"on_each_member's_sign": {"agree": 5, "disagree": 0}, "on_each_pair's_order": {"agree": 10, "disagree": 0}, "mean_difference": 0.044, "mean_absolute_difference_as_percent_of_the_mean_size": 1.5, "mean_absolute_difference_in_changes_between_members_as_percent_of_their_mean_size": 4.7}, "CCSD(T) against ωB97M-V": {"on_each_member's_sign": {"agree": 5, "disagree": 0}, "on_each_pair's_order": {"agree": 10, "disagree": 0}, "mean_difference": -0.024, "mean_absolute_difference_as_percent_of_the_mean_size": 1.2, "mean_absolute_difference_in_changes_between_members_as_percent_of_their_mean_size": 5.3}}}]}